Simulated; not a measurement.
{"formula": "LuPt", "space_group": "Pnma", "property": "relaxed structure and formation energy", "method": {"name": "r²SCAN", "program": "our DFT code", "known_error": "On alloys and other crystals with few anions or none in our tests, it missed measured formation enthalpies by 0.05 eV per atom and volumes by 1.5% on average. Its competing phases and elements may have used one too. Put on one zero, their energies agreed within 0.13 meV per atom in nine of ten, but about one magnetic run in fifty ended in another state."}, "notes": ["A learned potential took the relaxation's first steps, and DFT finished it. No distortion of lower symmetry was looked for, except any that an order of spins or orbitals brings, so the crystal may be unstable against one.", "The values with spin–orbit coupling rest on a further run, with no atom moved. All the others leave it out. In our tests on six compounds, our DFT code and VASP differed by 0.01 eV per atom on average in the coupling's effect on the formation energy.", "The hull is built from a list of measured and predicted phases of these elements, in the same method. Most of those were relaxed by a learned potential and then loosely by DFT, which in a few left the potential's cell as it was.", "In our tests the cohesive energies of 22 transition metals missed by 0.4 eV per atom on average, and a compound carries its elements' errors in proportion.", "The states at the Fermi level are averaged over about 0.1 eV.", "The formation energy is relative to hcp Lu (ferromagnetic in r²SCAN, unlike the real metal; the moments lower it by about 25 meV per atom) and fcc Pt."], "structure": {"cell": {"a": 6.85, "b": 4.416, "c": 5.474}, "sites": [["Lu", "4c", 0.1814, 0.25, 0.1413], ["Pt", "4c", 0.0434, 0.25, 0.6565]], "relaxed_in": "r²SCAN", "before_relaxation": {"source": "a calculated one from the Materials Project", "space_group": "Pnma", "cell": {"a": 6.77, "b": 4.45, "c": 5.44}, "sites": [["Lu", "4c", 0.1817, 0.25, 0.1422], ["Pt", "4c", 0.0434, 0.25, 0.6576]]}}, "values": {"formation_energy_eV_per_atom": -1.381, "energy_above_hull_meV_per_atom": 0, "cohesive_energy_eV_per_atom": 6.39, "band_gap_eV": 0.0, "states_at_fermi_level_per_eV_per_atom": 0.52, "unenhanced_sommerfeld_coefficient_mJ_per_K2_per_mol_of_atoms": 1.22, "density_g_per_cm3": 14.85, "volume_Å3_per_atom": 20.7, "magnetic_order": "none", "formation_energy_with_spin_orbit_eV_per_atom": -1.351, "band_gap_with_spin_orbit_eV": 0.0, "states_at_fermi_level_with_spin_orbit_per_eV_per_atom": 0.52, "dimensions_of_bonding": 3, "is_polar": false, "nearest_neighbours_Å": {"Lu–Pt": 2.82}, "neighbours": {"Lu": "7 Pt at 2.82 to 2.97 Å and 8 Lu (2 at 3.63, 4 at 3.64 and 2 at 3.67 Å)", "Pt": "7 Lu at 2.82 to 2.97 Å and 2 Pt at 2.86 Å"}, "lowest_mixture_of_other_formulas": [{"formula": "Lu5Pt4", "space_group": "Pnma", "share_of_atoms": 0.562, "formation_energy_eV_per_atom": -1.275, "structure_is_from": "the Materials Project"}, {"formula": "Lu3Pt4", "space_group": "R-3", "share_of_atoms": 0.438, "formation_energy_eV_per_atom": -1.325, "structure_is_from": "the Materials Project"}], "energy_above_that_mixture_meV_per_atom": -84}, "measured": ["Measured: formation enthalpy -236.8 kJ/mol (298 K, high temperature calorimetry)."], "notes_on_the_results": {"notes": ["Another structure of this formula, one built by analogy with a form of CePt, in space group Cmcm, lies 12 meV per atom above the crystal.", "The relaxed crystal is itself among the listed phases, one from the Materials Project, and the Materials Project or the COD lists a sample in its space group.", "No lower state came from starting with parallel spins."]}, "run_times": {"relaxation_and_ground_state": ["Our DFT code, r²SCAN single point, 5 runs (8 atoms): from 14 s (72 k-points, spin-polarised) to 25 s (540 k-points) on 4 vCPUs (AMD EPYC), summing to 96 s.", "Our DFT code, r²SCAN relaxation (8 atoms, 240 k-points, 6 steps): 20 s on 16 vCPUs (AMD EPYC).", "Our DFT code, r²SCAN single point with band energies (8 atoms, 240 k-points, bands at 246 k-points): 11 s on 16 vCPUs (AMD EPYC).", "Our DFT code, r²SCAN single point with density of states (8 atoms, 128 k-points, 1,024-point k-mesh for the density of states): 9 s on 16 vCPUs (AMD EPYC).", "Our DFT code, r²SCAN+SOC single point with density of states (8 atoms, 128 k-points, 1,024-point k-mesh for the density of states): 35 s on 16 vCPUs (AMD EPYC).", "Together these used 26 vCPU-minutes."]}}